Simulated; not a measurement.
{"formula": "Be2GeSiAs4", "space_group": "I-4", "property": "point defect", "of": {"defect": "Sb on Ge's site"}, "method": {"name": "r²SCAN supercell at one k-point, searched from several starting structures in PBEsol, corrected for its size, and set against HSE06's band edges", "program": "VASP 6.6.1, with our DFT code for the band edges and the permittivity, and pydefect 0.10.1 for the correction", "known_error": "Twenty donors' levels were 0.15 eV from measured ones on average, but the seven deeper than 0.1 eV were 0.4 off and the worst 1.4; formation energies were 0.5 eV off for Schottky and Frenkel pairs, nearly all in halides, and a like calculation of neutral oxygen vacancies was 0.8 eV off."}, "notes": ["Charges from +1 to −1 were calculated, in a supercell of 48 atoms whose images lie 10.0 Å apart. There, at one mean-value k-point, away from Γ, VASP relaxed ten defect structures with PBEsol, and then, with r²SCAN, the best at each charge that the defect held. A relaxation stops, often at its first step in the second functional, once it is predicted to gain under 4 meV more in the first or 8 meV in the second, and that gain is counted. One that runs out of steps may have up to 50 meV left. The size correction (after Kumagai and Oba) uses a static permittivity of 11.3 to 11.6 by axis."], "caution": "Some of these results are doubtful; see the notes after them.", "values": {"host_band_gap_eV": 1.26, "stable_charges": [1, 0], "transition_levels": [{"charges": "+1/0", "above_valence_band_eV": 1.2, "below_conduction_band_eV": 0.05, "kind": "probably a shallow donor"}], "formation_energy_with_fermi_level_at_valence_band_top_eV": {"+1": 0.24, "0": 1.44}, "formation_energy_with_fermi_level_in_mid_gap_eV": 0.87, "growth_for_these_energies": {"favours_the_defect": "most", "chemical_potentials_from_elements_at_0_K_eV": {"Sb": 0.0, "Ge": -0.26}, "in_equilibrium_with": ["elemental Sb", "solid BeGeAs₂ from the Materials Project", "solid BeAs₂ (structure by analogy)"]}, "unpaired_electrons": {"+1": 0, "0": 1}}, "structure": {"cell": {"a": 5.367, "c": 10.745}, "sites": [["Be", "2a", 0, 0, 0], ["Be", "2c", 0, 0.5, 0.25], ["Ge", "2b", 0, 0, 0.5], ["Si", "2d", 0, 0.5, 0.75], ["As", "8g", 0.2274, 0.2441, 0.1273]], "relaxed_in": "r²SCAN", "starting_structure": "a calculated one from the Open Quantum Materials Database"}, "ground_state": {"method": "r²SCAN", "program": "our DFT code", "energy_above_hull_meV_per_atom": 0, "magnetic_order": "none"}, "notes_on_the_results": {"notes": ["Aligned by the mean electrostatic potential, HSE06's valence-band top lies 0.21 eV below r²SCAN's, and its conduction-band bottom 0.17 eV above r²SCAN's, whose gap is 0.87 eV with the supercell's settings. Unless it is said below, a deep level stays put while those edges move, so its depth changes by that edge's shift.", "At a charge of 0 the electron has a wide orbital made of the band's own states, so that electron's energy is counted from the conduction-band bottom, and moves with it from r²SCAN to HSE06.", "At a charge of +1, it has 4 As at 2.58 Å, where Ge had 4 As at 2.43 Å. At a charge of 0, with one unpaired electron and 57% of the atoms' spin on one Sb and four As, it has 4 As at 2.62 Å, where Ge had 4 As at 2.43 Å.", "At a charge of −1 the extra electrons spread widely from each of the search's usual starting structures that settled in PBEsol, whose conduction band lies too low. So three distorted starting structures were relaxed again at a k-point where that band lies 0.39 eV higher. None gave a settled structure with those electrons localised in the gap. A DX centre isn't ruled out.", "With the Fermi level at the valence-band top, the formation energy is 2.90 eV at a charge of −1. By these runs that charge is never stable, and in a larger cell the defect may not keep it.", "The level (+1/0) is probably shallow, since nearly all of its depth is the correction for the cell's size. Only the nearest neighbours are listed, so longer bonds may be left out.", "The remaining notes are on the crystal's structure and ground state.", "At its size, the gap in r²SCAN is typically 20 to 40% too narrow, by our tests, and can be under half the real one."]}, "run_times": {"this_property": ["Our DFT code, r²SCAN single point (8 atoms, 75 k-points): 5 s on 4 vCPUs (AMD EPYC).", "Our DFT code, HSE06 single point with band energies (8 atoms, 5×5×5 k-mesh, bands at 2 k-points): 59 s on 16 vCPUs (AMD EPYC).", "Our DFT code, r²SCAN single point with band energies (8 atoms, 128 k-points, bands at 4 k-points): 10 s on 4 vCPUs (AMD EPYC).", "Our DFT code, r²SCAN DFPT Γ-point phonons, permittivity and Born charges with their ground state (8 atoms, 128 k-points, 432-point k-mesh for the density and further k-points of its own for the field's response): 75 s on 16 vCPUs (AMD EPYC).", "pydefect, finite-size charge corrections, 11 runs: 2 to 3 s each on 4 vCPUs (AMD EPYC), summing to 24 s.", "Its runs, timed or not, include those on the perfect crystal, and any on an element, but not those behind its hull of competing phases."]}}